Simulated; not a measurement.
{"formula": "OsAs2", "space_group": "Pnnm", "property": "relaxed structure and ground state", "method": {"name": "PBEsol", "program": "VASP 6.6.1", "in_general": "The crystal is relaxed with density functional theory in VASP, a plane-wave PAW code, using PBEsol, a GGA functional, with spin. DFT starts from a learned potential's guess (PET-MAD or PET-OMat) where that lies near the starting structure, and from the starting structure too where the guess goes far. A few collinear magnetic orders are tried wherever a moment survives, and the relaxation keeps the starting symmetry unless such an order lowers it. All this is at 0 K, for perfectly ordered crystals, without zero-point energy, spin–orbit coupling, a Hubbard U or long-range dispersion forces. VASP gives the energies, forces and stresses, and our own optimiser moves the atoms and the cell, with the stress corrected for the finite cutoff."}, "values": {"volume_Å3_per_atom": 16.82, "density_g_per_cm3": 11.19, "formation_energy_eV_per_atom": -0.239, "band_gap_eV": 0.66, "least_direct_gap_eV": 0.91, "magnetic_order": "none"}, "structure": {"cell": {"a": 5.42, "b": 6.188, "c": 3.008}, "sites": [["Os", "2a", 0, 0, 0], ["As", "4g", 0.1703, 0.365, 0]], "relaxed_in": "PBEsol", "starting_structure": "a measured one from the Crystallography Open Database", "before_relaxation": {"space_group": "Pnnm", "cell": {"a": 5.412, "b": 6.19, "c": 3.013}, "sites": [["Os", "2a", 0, 0, 0], ["As", "4g", 0.1701, 0.3671, 0]]}}, "measured": ["Measured at an unlisted temperature: a = 5.412 Å, b = 6.190 Å and c = 3.013 Å (Acta Chemica Scandinavica A 31, 253, 1977; COD 9009917). The relaxed volume is 0.1% smaller. In the measured cell, the relaxed fractional coordinates put every atom within 0.02 Å of its measured place."], "notes_on_the_results": {"notes": ["Relaxed OsAs₂: space group Pnnm, 6 atoms in the primitive cell, 16.82 Å³ per atom, 11.19 g/cm³", "Neighbours: Os has 6 As (2 at 2.44 and 4 at 2.48 Å) and 2 Os at 3.01 Å [OsAs₆ octahedron, angles 75 to 105°]. As has 3 Os (1 at 2.44 and 2 at 2.48 Å) and 1 As at 2.49 Å.", "Formation energy: −0.239 eV per atom, from hcp Os (space group P6_3/mmc) and grey As (space group R-3m).", "Magnetism: no moments survive from a start with parallel spins.", "Band gap (PBEsol): 0.66 eV, indirect, from a point near k = (0, 0.39, 0.19) to a point near k = (0.49, 0.5, 0.28). The least direct gap is 0.91 eV, at a point near k = (0.02, 0.26, 0.23). Here k is in the reciprocal axes of the conventional cell."]}, "run_times": {"this_calculation": ["The learned potential PET-MAD, first guess at the structure, which DFT may not use (6 atoms): 12 s on 4 vCPUs (AMD EPYC).", "VASP, PBEsol single point, 3 runs (6 atoms): from 15 s (200 k-points) to 36 s (54 k-points, spin-polarised, light settings) on 16 vCPUs, summing to 75 s.", "The learned potential PET-OMat, finite-difference Hessian to precondition DFT's relaxation (6 atoms): 9 s on 4 vCPUs (AMD EPYC).", "VASP, PBEsol relaxation (6 atoms, 108 k-points, 4 steps): 56 s on 16 vCPUs (AMD EPYC).", "VASP, PBEsol single point with band energies (6 atoms, 200 k-points, bands at 325 k-points): 88 s on 16 vCPUs (AMD EPYC).", "Together these used 60 vCPU-minutes."]}}